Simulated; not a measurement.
{"formula": "BaSrPd2", "space_group": "Pmc2_1", "property": "electric field gradients and quadrupole couplings", "method": {"name": "r²SCAN", "program": "our DFT code", "known_error": "In our tests on 74 crystals, 83 quadrupole couplings of various elements lay typically 10% from the measured ones, and within 25% four times in five, though small ones can be far off."}, "notes": ["The gradients are for atoms at rest. Vzz is the tensor's principal value of largest size. A coupling is the size of eQVzz/h, for the isotope's tabulated quadrupole moment Q (Stone, IAEA, INDC(NDS)-0833, 2021). A site's number counts its element's sites in the structure's order."], "caution": "Some of these results are doubtful; see the notes after them.", "structure": {"cell": {"a": 4.591, "b": 6.168, "c": 8.155}, "sites": [["Ba", "2a", 0, 0.1177, 0], ["Sr", "2b", 0.5, 0.3839, 0.3664], ["Pd", "2a", 0, 0.3835, 0.6461], ["Pd", "2b", 0.5, 0.1367, 0.7158]], "relaxed_in": "r²SCAN", "starting_structure": "a calculated one from the Alexandria database"}, "values": {"sites": {"Ba": {"Vzz_1e21_V_per_m2": -6.22, "asymmetry": 0.42, "Vzz_axis": "towards a neighbouring Pd", "isotope": "137Ba", "quadrupole_coupling_size_MHz": 35.5, "highest_NQR_line_MHz": 18.3}, "Sr": {"Vzz_1e21_V_per_m2": -5.15, "asymmetry": 0.49, "isotope": "87Sr", "quadrupole_coupling_size_MHz": 38.0, "highest_NQR_line_MHz": 6.21}, "Pd1": {"Vzz_1e21_V_per_m2": -6.14, "asymmetry": 0.97, "isotope": "105Pd", "quadrupole_coupling_size_MHz": 98.0, "highest_NQR_line_MHz": 26.0}, "Pd2": {"Vzz_1e21_V_per_m2": 7.76, "asymmetry": 0.0, "isotope": "105Pd", "quadrupole_coupling_size_MHz": 124, "highest_NQR_line_MHz": 37.1}}}, "ground_state": {"method": "r²SCAN", "program": "our DFT code", "energy_above_hull_meV_per_atom": 23, "magnetic_order": "none"}, "notes_on_the_results": {"notes": ["The gradient at Pd1 and Pd2 is what is left of large parts that cancel. In our repeats of gradients over 0.3 × 10²¹ V/m² that passed our other checks, our DFT code's and VASP's sizes differed by over a quarter at 3 of 36 sites of Pd and 12 of 55 of Pt.", "At Sr, Pd1 and Pd2, a coarser mesh of k-points may change the gradient by up to a quarter, or by 0.04 × 10²¹ V/m² where it is small.", "Where the asymmetry is near 1, Vzz's sign and axis say little.", "The remaining notes are on the crystal's structure and ground state.", "Another structure of this formula, one from Alexandria in space group Amm2, lies 11 meV per atom below the crystal."]}, "run_times": {"this_property": ["Our DFT code, r²SCAN single point with electric field gradients, 2 runs (8 atoms): 21 s (840 k-points) and 36 s (1,620 k-points) on 16 vCPUs (AMD EPYC)."]}}